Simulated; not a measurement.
{"formula": "SrAuGa2Sn", "space_group": "Imm2", "property": "Mössbauer parameters", "of": {"nucleus": "119Sn"}, "method": {"name": "r²SCAN", "program": "dft", "known_error": "In our tests its isomer shifts missed 27 measured ones by 0.12 mm/s on average, and its splittings were typically a quarter off, and too large for tin(II)."}, "notes": ["The parameters are for atoms at rest. Velocities are for the γ ray of 23.87 keV. The splitting has the sign of eQVzz, for the excited level's tabulated quadrupole moment Q of −132 mb (Stone, IAEA, INDC(NDS)-0833, 2021).", "The isomer shift is against CaSnO₃ or SnO₂, from the density at the nucleus by a straight line that is fitted to the measured shifts of 27 sites. How well it ranks similar crystals hasn't been tested.", "Spin–orbit coupling is left out, which can move the gradients at and beside Au and Sn. In our tests it moved some heavy elements' by next to nothing, and Bi's in Bi₂Se₃ by over half.", "The remaining notes are on the crystal's structure and ground state.", "r²SCAN puts grey tin, the reference for Sn, about 0.1 eV per atom too far below white tin, the metal (against the real difference in Mehl et al., arXiv:2010.07168). So a metal's formation energy can be about 0.1 eV too high for each Sn atom, as our fit to measured intermetallics also finds, with a wide scatter. That changes its energy above the hull only where elemental Sn is a competing phase."], "structure": {"cell": {"a": 4.659, "b": 4.38, "c": 11.347}, "sites": [["Sr", "2a", 0, 0, 0], ["Au", "2a", 0, 0, 0.3825], ["Ga", "2a", 0, 0, 0.6044], ["Ga", "2b", 0, 0.5, 0.2427], ["Sn", "2b", 0, 0.5, 0.7517]], "relaxed_in": "r²SCAN", "starting_structure": "a calculated one from the Alexandria database"}, "values": {"sites": {"Sn": {"isomer_shift_mm_per_s": 2.02, "quadrupole_splitting_mm_per_s": 0.84, "Vzz_1e21_V_per_m2": -10.1, "asymmetry": 0.2, "Vzz_axis": "along c"}}}, "ground_state": {"method": "r²SCAN", "program": "dft", "energy_above_hull_meV_per_atom": 14, "magnetic_order": "none"}, "notes_on_the_results": {"notes": ["By Löwdin's projections, Sn's valence shell holds 1.32 s and 2.65 p electrons, of which the p orbital along the axis of Vzz holds 0.99 electrons, and the two across it 0.83 each on average. These counts move charge from anions to cations, so they compare only between sites with like neighbours, and to about 0.03 electron. In our tests an imbalance of under 0.2 electron followed the gradient poorly. In a few test crystals an s electron was worth about +3.6 mm/s of shift, and a p electron −0.4."]}, "run_times": {"this_property": ["r²SCAN single point with electric field gradients (5 atoms, 3,600 k-points): 27 s on 16 vCPUs (AMD EPYC).", "r²SCAN single point with electric field gradients (5 atoms, 1,600 k-points): 46 s on 4 vCPUs (AMD EPYC).", "r²SCAN single point (5 atoms, 864 k-points): 34 s on 4 vCPUs (AMD EPYC).", "Together these used 13 vCPU-minutes."]}}